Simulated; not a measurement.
{"formula": "K2BaNpF8", "space_group": "I-4m2", "property": "magnetic ground state among collinear orders", "method": {"name": "r²SCAN+U (U = 1 eV on Np)", "program": "dft", "known_error": "Our tests don't give its error for the magnetic order of a compound of Np or Pu, and it can choose the wrong order, or give one to a crystal that really has none."}, "notes": ["The moments are spins alone, and a site's is that within a sphere whose radius is about 0.4 of its atom's shortest bond.", "The values with spin–orbit coupling rest on a further run, with no atom moved and the spins started along c. All the others leave it out. A small change in an actinide's spin doesn't show that the coupling matters little.", "The moments on neptunium are the spins alone, without the orbital moment, which opposes the spin and is usually as large or larger. The real moments on neptunium, and their order, may be quite different, or they may vanish.", "With spin–orbit coupling a gap in r²SCAN+U is usually too narrow, so it needn't be nearer the real one than the gap without."], "caution": "Some of these results are doubtful; see the notes after them.", "structure": {"cell": {"a": 5.992, "c": 11.737}, "sites": [["K", "2a", 0, 0, 0], ["K", "2c", 0, 0.5, 0.25], ["Ba", "2b", 0, 0, 0.5], ["Np", "2d", 0, 0.5, 0.75], ["F", "16j", 0.2179, 0.2777, 0.6369]], "relaxed_in": "r²SCAN+U (U = 1 eV on Np)", "starting_structure": "a calculated one from the Alexandria database"}, "values": {"magnetic_order": "ferromagnetic", "kind_of_order_is_decided_in_this_method": false, "net_moment_μB_per_formula_unit": 3.0, "magnetisation_T": 0.17, "site_moments_μB": {"Np": 2.66}, "with_spin_orbit": {"sizes_of_spin_moments_μB": {"Np": 2.54}, "net_spin_moment_μB_per_formula_unit": 2.88}, "without_it_on_the_same_k_points": {"sizes_of_spin_moments_μB": {"Np": 2.66}, "net_spin_moment_μB_per_formula_unit": 3.0}, "list_of_orders": [{"order": "spins opposed in none of the Np–Np pairs at 5.99 Å and all at 7.24 Å", "energy_meV_per_magnetic_atom": -0.1}, {"order": "parallel spins", "energy_meV_per_magnetic_atom": 0}, {"order": "spins opposed in all of the Np–Np pairs at 5.99 Å and half at 7.24 Å", "energy_meV_per_magnetic_atom": 0.0}, {"order": "spins opposed in half of the Np–Np pairs at 5.99 Å and half at 7.24 Å", "energy_meV_per_magnetic_atom": 0.0}]}, "ground_state": {"method": "r²SCAN+U", "program": "dft", "energy_above_hull_meV_per_atom": 3}, "notes_on_the_results": {"notes": ["By their coarse meshes of k-points, the list's energies can be several meV off.", "The lowest orders that were compared lie within 1 meV per magnetic atom of each other, so in this method the crystal would order only below about 10 K, if at all, unless other pairs of spins couple more strongly.", "The magnetic order is undecided, since the lowest states are too close to rank with confidence. One of them has opposed spins and no net moment, and the values are for another.", "This is the lowest state found from five collinear starts. The list's distances and energies, per Np, are from rougher runs with fewer k-points, on the structure relaxed from parallel spins. With the full k-points, and relaxed only where that promised a gain, the best other state lies within 0.1 meV per Np of it. The list leaves out the state without moments, which lies at +3164.", "The electrons with a U may settle in several states, and this is the lowest that a search found in this cell."]}}